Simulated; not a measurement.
{"formula": "C12H10CdN2O4", "space_group": "I4_122", "property": "Bader charges", "method": {"name": "r²SCAN+rVV10, with Bader's analysis of the density", "program": "our DFT code", "known_error": "In our tests on over 100 crystals, our DFT code's and VASP's mean charges of an element differed by 0.01 e in the median, and by about 0.3 e at most, in perchlorates, where our DFT code's match a calculation with all the electrons."}, "notes": ["Sites are numbered by element in the order of the structure's list, and are given only where an element's atoms differ by 0.05 e or more.", "A Bader charge is not an oxidation state: in a salt it's usually smaller, and in an alloy it also counts how the atoms share the space.", "Our own script averages the atoms' charges, and gives any maximum of the density on a bond between two like atoms of a non-metal or metalloid to those atoms.", "The remaining notes are on the crystal's structure and ground state.", "The gap in r²SCAN+rVV10 is typically 20 to 30% too narrow, by our tests."], "values": {"mean_charges_e": {"N": -1.34, "H": 0.1, "Cd": 1.36, "C": 0.45, "O": -1.27}, "charges_of_unlike_sites_e": {"H1": 0.03, "H2": 0.1, "H3": 0.13, "C1": -0.01, "C2": 1.72, "C3": -0.03, "C4": 0.53}, "mean_basin_volumes_Å3": {"N": 13.1, "H": 6.0, "Cd": 14.8, "C": 10.3, "O": 17.6}}, "structure": {"cell": {"a": 8.242, "c": 17.449}, "sites": [["N", "8d", 0.199, 0.199, 0], ["H", "8f", 0.0429, 0.25, 0.125], ["H", "16g", 0.0438, 0.133, 0.2964], ["H", "16g", 0.0927, 0.7521, 0.7049], ["Cd", "4a", 0, 0, 0], ["C", "8d", 0.437, 0.437, 0], ["C", "8f", 0.9086, 0.25, 0.125], ["C", "16g", 0.0277, 0.2203, 0.5246], ["C", "16g", 0.1511, 0.166, 0.725], ["O", "16g", 0.1415, 0.6612, 0.3367]], "relaxed_in": "r²SCAN+rVV10", "starting_structure": "a measured one from the Crystallography Open Database"}, "ground_state": {"method": "r²SCAN+rVV10", "program": "our DFT code", "energy_above_hull_meV_per_atom": 193, "magnetic_order": "none"}, "run_times": {"this_property": ["Our DFT code, r²SCAN+rVV10 single point with Bader charges (58 atoms, 75 k-points): 33 s on 16 vCPUs (AMD EPYC)."]}}